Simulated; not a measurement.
{"formula": "SrSnTa2O7", "space_group": "I-4m2", "property": "second-order optical susceptibility", "method": {"name": "r²SCAN perturbation theory to third order, for the electrons at low frequency with the ions held", "program": "The DFT code, with our own scripts for the figures over directions", "known_error": "In our tests on CdTe, ZnGeP₂, GaAs and ZnO, whose gaps in r²SCAN are under 1.5 eV, the largest entries were 1.2, 1.2, 1.35 and 3.2 times those measured with infrared light (ZnO's by Zu et al., arXiv:2304.14532), and a smaller entry was far rougher."}, "notes": ["The response has local fields but no excitons, and keeps r²SCAN's own gap, which is about 0.8 eV on its k-mesh, though a mesh can miss the band edges.", "d is half of χ⁽²⁾, in Voigt's notation with x, y and z along a, b and c. Symmetry, and Kleinman's at low frequency, gives the entries that aren't listed, and all change sign in the inverted crystal.", "A powder's d is Kurtz and Perry's root mean square over orientations, which ignores phase matching. The largest d is a size, without its sign.", "The values leave out spin–orbit coupling."], "caution": "Some of these results are doubtful; see the notes after them.", "values": {"powder_d_pm_per_V": 2.32, "largest_d_with_pump_and_harmonic_polarised_alike_pm_per_V": 3.17, "light_polarised_for_that_d": "at θ = 55° from z and φ = 0° from x", "d_pm_per_V": {"d31": -2.74}, "refractive_indices_for_light_polarised": {"across c": 2.23, "along c": 2.276}, "miller_ratio_pm_per_V": 0.035}, "structure": {"cell": {"a": 3.952, "c": 20.946}, "sites": [["Sr", "2a", 0, 0, 0], ["Sn", "2c", 0, 0.5, 0.25], ["Ta", "4e", 0, 0, 0.4007], ["O", "2b", 0, 0, 0.5], ["O", "4e", 0, 0, 0.3099], ["O", "4f", 0, 0.5, 0.0915], ["O", "4f", 0, 0.5, 0.5879]], "relaxed_in": "r²SCAN", "starting_structure": "a calculated one from the Alexandria database"}, "ground_state": {"method": "r²SCAN", "program": "dft", "energy_above_hull_meV_per_atom": 126, "magnetic_order": "none"}, "notes_on_the_results": {"notes": ["Miller's ratio is the powder's d over the cube of the mean linear susceptibility. The run bounds its own numerical error at 0.01 pm/V in an entry of d.", "A vibration at Γ is imaginary, at 63i cm⁻¹, so in r²SCAN the crystal would distort, unless zero-point motion or heat holds it. The values are for the structure as it stands.", "The remaining notes are on the crystal's structure and ground state.", "At its size, the gap in r²SCAN is typically 20 to 40% too narrow, by our tests, and can be under half the real one."]}, "run_times": {"this_property": ["r²SCAN DFPT Raman tensors and χ⁽²⁾ with their ground state (11 atoms, 64 k-points, 432-point k-mesh for the density and further k-points of its own for the field's response): 2.4 min on 16 vCPUs (Intel Xeon)."]}}